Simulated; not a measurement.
{"formula": "GaCr3S6", "space_group": "P3m1", "property": "magnetic ground state among collinear orders", "method": {"name": "r²SCAN", "program": "dft", "known_error": "On metals of V to Ni other than oxides and halides in our tests, it told rightly whether a magnet has a net moment or is an antiferromagnet in 82 of 96, made strong magnets' net moments 14% too large on average, and gave moments to 13 of 22 that have no magnetic order. Its competing phases and elements may have used any of our builds. Put on one zero, their energies agreed within 0.13 meV per atom in nine of ten, but about one magnetic run in fifty ended in another state."}, "notes": ["The moments are spins alone, and a site's is that within a sphere whose radius is about 0.4 of its atom's shortest bond.", "A label such as Ga4 counts that element's sites, in the structure's order.", "The polarisation is averaged over about 0.1 eV.", "In our tests r²SCAN made most magnetic metals' net moments too large, a few by over half. A weak moment can be several times too large, and even a large one may not be real."], "caution": "Some of these results are doubtful; see the notes after them.", "structure": {"cell": {"a": 7.043, "c": 17.171}, "sites": [["Ga", "1a", 0, 0, 0], ["Ga", "1a", 0, 0, 0.2554], ["Ga", "1b", "1/3", "2/3", 0.3374], ["Ga", "1c", "2/3", "1/3", 0.6774], ["Cr", "1a", 0, 0, 0.625], ["Cr", "1b", "1/3", "2/3", 0.9469], ["Cr", "1c", "2/3", "1/3", 0.2987], ["Cr", "3d", 0.1765, 0.8235, 0.7993], ["Cr", "3d", 0.5021, 0.4979, 0.1258], ["Cr", "3d", 0.8375, 0.1625, 0.4677], ["S", "1a", 0, 0, 0.3873], ["S", "1a", 0, 0, 0.8702], ["S", "1b", "1/3", "2/3", 0.2029], ["S", "1b", "1/3", "2/3", 0.7217], ["S", "1c", "2/3", "1/3", 0.0543], ["S", "1c", "2/3", "1/3", 0.5393], ["S", "3d", 0.1554, 0.8446, 0.5426], ["S", "3d", 0.1792, 0.8208, 0.0463], ["S", "3d", 0.4939, 0.5061, 0.8765], ["S", "3d", 0.5102, 0.4898, 0.3822], ["S", "3d", 0.8217, 0.1783, 0.2096], ["S", "3d", 0.8456, 0.1544, 0.7164]], "relaxed_in": "r²SCAN", "starting_structure": "a calculated one from the Materials Project"}, "values": {"magnetic_order": "ferrimagnetic", "kind_of_order_is_decided_in_this_method": false, "net_moment_μB_per_formula_unit": 1.5, "magnetisation_T": 0.095, "site_moments_μB": {"Ga4": 0.03, "Cr1": 2.75, "Cr2": -2.47, "Cr3": -2.68, "Cr4": 2.66, "Cr5": -2.71, "Cr6": 2.72, "S1": -0.03, "S2": -0.04, "S4": -0.08, "S5": 0.07, "S6": -0.07, "S7": -0.1, "S8": 0.06, "S9": -0.04, "S11": 0.05, "S12": -0.04}, "spin_polarisation_at_fermi_level_percent": 98, "whole_band_gap_of_the_insulating_spin_eV": 0.41, "list_of_orders": [{"order": "spins opposed in none of the Cr2–Cr4 pairs at 3.31 Å, none of the Cr3–Cr6 pairs at 3.60 Å, none of the Cr2–Cr5 pairs at 3.65 Å and all of the Cr1–Cr4 pairs at 3.68 Å", "energy_meV_per_magnetic_atom": -0.2}, {"order": "parallel spins", "energy_meV_per_magnetic_atom": 0}, {"order": "spins opposed in none of the Cr2–Cr4 pairs at 3.31 Å, all of the Cr3–Cr6 pairs at 3.60 Å, none of the Cr2–Cr5 pairs at 3.65 Å and all of the Cr1–Cr4 pairs at 3.68 Å", "energy_meV_per_magnetic_atom": 0.0}, {"order": "the ground state's order (spins opposed in all of the Cr2–Cr4 pairs at 3.31 Å, all of the Cr3–Cr6 pairs at 3.60 Å, none of the Cr2–Cr5 pairs at 3.65 Å and none of the Cr1–Cr4 pairs at 3.68 Å)", "energy_meV_per_magnetic_atom": 2.1}]}, "ground_state": {"method": "r²SCAN", "program": "dft", "energy_above_hull_meV_per_atom": 5}, "notes_on_the_results": {"notes": ["By their coarse meshes of k-points, the list's energies can be several meV off.", "The magnetic order is undecided, since the lowest states are too close to rank with confidence. One of them has opposed spins and no net moment, and the values are for another. Spins are opposed in all of the Cr2–Cr4 pairs at 3.18 Å and in none of the Cr4–Cr4 pairs at 3.31 Å.", "This is the lowest state found from 54 collinear starts. The list's distances and energies, per Cr, are from rougher runs with fewer k-points, on the structure relaxed from parallel spins. With the two compared states relaxed and with the full k-points, this state lies 6.0 meV per Cr below parallel spins. The order that is lowest in the list ends 5.0 meV per Cr above this one. The list leaves out further states, from +0.6 up.", "It is a half-metal, with its gap in the minority spin.", "The ground state's bands, in r²SCAN, touch or overlap only slightly, and that functional can close a real gap."]}}